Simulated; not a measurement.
{"formula": "YSc2Al", "space_group": "Immm", "property": "Bader charges", "method": {"name": "r²SCAN, with Bader's analysis of the density", "program": "our DFT code", "known_error": "In our tests on over 100 crystals, our DFT code's and VASP's mean charges of an element differed by 0.01 e in the median, and by about 0.3 e at most, in perchlorates, where our DFT code's match a calculation with all the electrons."}, "notes": ["A Bader charge is not an oxidation state: in a salt it's usually smaller, and in an alloy it also counts how the atoms share the space.", "Our own script averages the atoms' charges, and gives any maximum of the density on a bond between two like atoms of a non-metal or metalloid to those atoms.", "Electrons between the atoms, as in an electride, count as an atom's unless the density has a maximum there."], "caution": "Some of these results are doubtful; see the notes after them.", "values": {"mean_charges_e": {"Y": null, "Sc": null, "Al": -2.26}, "mean_basin_volumes_Å3": {"Y": 19.9, "Sc": 18.1, "Al": 36.5}, "electrons_outside_the_atoms_per_formula_unit": null}, "structure": {"cell": {"a": 3.531, "b": 5.135, "c": 10.733}, "sites": [["Y", "2a", 0, 0, 0], ["Sc", "4j", 0.5, 0, 0.2817], ["Al", "2c", 0.5, 0.5, 0]], "relaxed_in": "r²SCAN", "starting_structure": "a calculated one from the Alexandria database"}, "ground_state": {"method": "r²SCAN", "program": "our DFT code", "energy_above_hull_meV_per_atom": 47, "magnetic_order": "none"}, "notes_on_the_results": {"notes": ["The density has maxima away from the nuclei, whose 0.57 electrons per formula unit belong to no atom.", "Some are so faint that a small change of the density could remove them. Y has +1.18 e with them and about +0.99 without and Sc has +0.83 e with them and about +0.64 without, so these charges are not settled.", "The basins leave out 5% of the cell, where the density is under 0.001 electrons per bohr³ or belongs to no atom."]}, "run_times": {"this_property": ["Our DFT code, r²SCAN single point with Bader charges (4 atoms, 2,560 k-points): 29 s on 4 vCPUs (AMD EPYC)."]}}